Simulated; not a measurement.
{"material": "amorphous Ga₀.₈Hf₀.₂O₁.₃₇N₀.₁₅ on Si", "family": "amorphous insulators on silicon, germanium and other cubic channels", "design": {"channel": "Si", "host": "Ga", "guest": "Hf", "share": 0.2, "nitrogen": 0.1}, "what": "one cell of amorphous Ga₀.₈Hf₀.₂O₁.₃₇N₀.₁₅", "formula": "Ga37Hf9N7O63", "method": "Quenched from the melt with the learned potential PET-MAD, which also gave the vibrations, and relaxed with its cell in r²SCAN (our DFT code). The gap with vibrations is from one snapshot, so its difference from the gap at rest is noisy. A gap is at Γ. It passes over one filled level for every 20 anions, and up to as many empty ones that are spread over fewer than ten atoms. The optical permittivity is from r²SCAN in VASP.", "check_against_measurements": {"summary": "This method failed its check, against internal photoemission from one group on 12 channels and photoemission from seven groups on silicon. Between channels, a change in the insulator's conduction edge over the channel's valence edge was 0.68 eV off (root mean square), where 0.5 was allowed and predicting no change gives 0.70. A change of insulator was 0.69 eV off for electrons, against 0.64, and 0.87 for holes, against 0.92. Without silica, both were about twice as far off as predicting no change. Against internal photoemission, the conduction edges of insulators other than silica lay 0.5 eV too low on silicon, on average, and 0.5 eV too high on germanium. Barriers for holes were 0.7 eV too high on average, and Al₂O₃'s and HfO₂'s on silicon 0.9 to 2.3 eV too high. Nine of the alloy channels weren't compared, SiGe among them. The channel's gap, which the barrier for electrons subtracts, is unchecked, as are the density, the permittivity and the bonds.", "properties": {}}, "caveats": ["By our own rule, a cell is partly crystallised if its cations' strongest Bragg peak is over half a perfect crystal's. Glassy ones have 0.15 to 0.4 of it, and some lie between.", "The hybrid's gaps of these glasses can miss those of real films by about 2 eV either way. Silica's is 9.9 eV against a measured 8.9 (Afanas'ev and Stesmans, 2000)."], "quench_ps": 15.0, "partly_crystallised": false, "density_g_cm3": 6.149, "optical_permittivity_zz": 3.841, "gap_ev": {"r2scan": 2.808, "hse06": 3.85, "dielectric_dependent_pbe0": 4.682, "dielectric_dependent_pbe0_with_vibrations": 4.451}, "cations": {"Ga": {"anions_around": 4.459, "median_bond_angstrom": 1.9}, "Hf": {"anions_around": 6.222, "median_bond_angstrom": 2.114}}, "largest_force_left_ev_angstrom": 0.042, "structure_from_learned_potential": {"lattice_angstrom": [[11.265, 0.0, 0.0], [0.0, 11.265, 0.0], [0.0, 0.0, 11.265]], "sites_fractional": [["O", 0.4, 0.2687, 0.2851], ["O", 0.9886, 0.2785, 0.266], ["N", 0.4536, 0.9974, 0.3792], ["O", 0.2822, 0.9963, 0.5755], ["O", 0.1778, 0.2543, 0.5766], ["O", 0.4638, 0.194, 0.5425], ["O", 0.5178, 0.7576, 0.2238], ["Ga", 0.72, 0.4371, 0.1337], ["O", 0.918, 0.3675, 0.7738], ["O", 0.031, 0.883, 0.8871], ["O", 0.9398, 0.6689, 0.8944], ["N", 0.7721, 0.9, 0.8382], ["O", 0.7671, 0.3764, 0.284], ["O", 0.7388, 0.545, 0.8591], ["Ga", 0.3509, 0.2981, 0.8511], ["O", 0.2025, 0.6549, 0.8796], ["Ga", 0.084, 0.3876, 0.781], ["Ga", 0.3724, 0.105, 0.2688], ["O", 0.1611, 0.4514, 0.1348], ["Hf", 0.3035, 0.2702, 0.4541], ["O", 0.2462, 0.8771, 0.3273], ["Ga", 0.8097, 0.2188, 0.2757], ["Hf", 0.8741, 0.9297, 0.2533], ["Ga", 0.3761, 0.0019, 0.0104], ["Ga", 0.1993, 0.9919, 0.4272], ["Hf", 0.8826, 0.4855, 0.9256], ["Ga", 0.6271, 0.1908, 0.4941], ["O", 0.6478, 0.1672, 0.3349], ["O", 0.5649, 0.5502, 0.6772], ["Ga", 0.9926, 0.8442, 0.5657], ["Ga", 0.0764, 0.4157, 0.2732], ["Ga", 0.1736, 0.5876, 0.0321], ["O", 0.3444, 0.4228, 0.7231], ["O", 0.2913, 0.8972, 0.8368], ["Hf", 0.5101, 0.3899, 0.6371], ["Hf", 0.0556, 0.0055, 0.0273], ["Ga", 0.5853, 0.0209, 0.2807], ["O", 0.4132, 0.5049, 0.213], ["N", 0.9436, 0.1092, 0.9258], ["O", 0.1125, 0.8015, 0.6739], ["Ga", 0.2582, 0.5562, 0.6678], ["O", 0.8423, 0.7413, 0.2498], ["Ga", 0.8072, 0.1779, 0.9767], ["N", 0.6494, 0.1024, 0.9398], ["O", 0.869, 0.0879, 0.3545], ["Ga", 0.4728, 0.6256, 0.1157], ["O", 0.1395, 0.1793, 0.0829], ["O", 0.7994, 0.3442, 0.0066], ["O", 0.4492, 0.6475, 0.4594], ["Ga", 0.6047, 0.6161, 0.83], ["Ga", 0.6441, 0.9242, 0.9531], ["Ga", 0.5964, 0.1711, 0.0853], ["Ga", 0.5059, 0.698, 0.6118], ["O", 0.6942, 0.0479, 0.5536], ["O", 0.5594, 0.7668, 0.77], ["O", 0.0966, 0.5194, 0.6883], ["O", 0.5086, 0.2833, 0.7839], ["Ga", 0.0729, 0.7354, 0.8231], ["O", 0.8772, 0.5326, 0.1028], ["O", 0.0142, 0.5521, 0.3342], ["Ga", 0.9551, 0.6336, 0.2037], ["Ga", 0.0973, 0.1595, 0.2424], ["O", 0.9134, 0.436, 0.5179], ["O", 0.382, 0.1279, 0.8993], ["O", 0.48, 0.8466, 0.5417], ["O", 0.6975, 0.9134, 0.243], ["Ga", 0.8544, 0.8007, 0.9517], ["Ga", 0.2272, 0.7934, 0.1744], ["O", 0.9149, 0.1796, 0.5932], ["O", 0.2339, 0.9367, 0.0762], ["O", 0.0897, 0.701, 0.128], ["O", 0.2054, 0.5818, 0.5089], ["O", 0.6381, 0.5791, 0.1432], ["Ga", 0.8541, 0.0418, 0.5101], ["O", 0.0332, 0.0127, 0.2096], ["Ga", 0.85, 0.3282, 0.629], ["O", 0.5295, 0.0118, 0.706], ["Ga", 0.0391, 0.5505, 0.5172], ["N", 0.6912, 0.3372, 0.5567], ["O", 0.0555, 0.9949, 0.5043], ["Hf", 0.3775, 0.7487, 0.8751], ["O", 0.2963, 0.6853, 0.2878], ["O", 0.3583, 0.6785, 0.705], ["O", 0.3363, 0.3534, 0.0097], ["Hf", 0.418, 0.8045, 0.368], ["O", 0.0885, 0.0498, 0.7391], ["Ga", 0.8008, 0.718, 0.4634], ["O", 0.184, 0.2795, 0.8475], ["N", 0.2235, 0.1334, 0.3459], ["Ga", 0.4253, 0.3574, 0.1508], ["O", 0.9486, 0.6873, 0.5381], ["Ga", 0.5298, 0.1243, 0.8236], ["O", 0.764, 0.1432, 0.1374], ["O", 0.8791, 0.9397, 0.6474], ["O", 0.5811, 0.3327, 0.1044], ["O", 0.4827, 0.8838, 0.9625], ["O", 0.7044, 0.7861, 0.0295], ["Ga", 0.9265, 0.9969, 0.8033], ["Ga", 0.2059, 0.9393, 0.7119], ["Ga", 0.4486, 0.0123, 0.5542], ["Ga", 0.7629, 0.4473, 0.4348], ["O", 0.0706, 0.4563, 0.9376], ["Ga", 0.0737, 0.1395, 0.6077], ["O", 0.8747, 0.8721, 0.4312], ["N", 0.4753, 0.0686, 0.1411], ["Hf", 0.3299, 0.5402, 0.377], ["O", 0.4881, 0.6121, 0.9446], ["O", 0.7233, 0.5957, 0.3982], ["O", 0.3191, 0.6948, 0.0614], ["Hf", 0.6783, 0.9, 0.6809], ["Ga", 0.6831, 0.7363, 0.1865], ["O", 0.915, 0.8935, 0.0779], ["O", 0.2101, 0.3963, 0.3669], ["Ga", 0.1668, 0.3257, 0.0155], ["O", 0.6956, 0.7591, 0.5811], ["O", 0.4122, 0.4156, 0.4903]]}, "structure_after_r2scan": {"lattice_angstrom": [[11.16, -0.204, -0.205], [-0.204, 11.345, 0.066], [-0.205, 0.066, 11.296]], "sites_fractional": [["O", 0.4044, 0.2665, 0.2846], ["O", 0.9904, 0.278, 0.2637], ["N", 0.4569, 0.9934, 0.3761], ["O", 0.286, 0.9835, 0.5753], ["O", 0.1864, 0.244, 0.5703], ["O", 0.463, 0.1872, 0.5372], ["O", 0.5222, 0.7534, 0.2293], ["Ga", 0.7226, 0.4396, 0.1309], ["O", 0.9107, 0.3716, 0.7723], ["O", 0.0269, 0.8867, 0.8913], ["O", 0.9314, 0.6714, 0.89], ["N", 0.7703, 0.9073, 0.8387], ["O", 0.771, 0.377, 0.2828], ["O", 0.7242, 0.5361, 0.876], ["Ga", 0.3499, 0.2976, 0.8494], ["O", 0.1969, 0.6608, 0.8813], ["Ga", 0.0784, 0.394, 0.7847], ["Ga", 0.3743, 0.1033, 0.2662], ["O", 0.1642, 0.4529, 0.134], ["Hf", 0.3082, 0.2673, 0.4509], ["O", 0.2441, 0.8689, 0.3315], ["Ga", 0.8146, 0.2205, 0.2761], ["Hf", 0.8723, 0.9304, 0.2542], ["Ga", 0.3749, 0.0004, 0.0056], ["Ga", 0.1993, 0.9852, 0.4266], ["Hf", 0.8789, 0.4852, 0.9242], ["Ga", 0.6243, 0.1917, 0.4902], ["O", 0.652, 0.1665, 0.334], ["O", 0.564, 0.5528, 0.6858], ["Ga", 0.9873, 0.8466, 0.5661], ["Ga", 0.0771, 0.4185, 0.2689], ["Ga", 0.1698, 0.5898, 0.032], ["O", 0.3468, 0.4204, 0.7199], ["O", 0.2894, 0.8992, 0.8435], ["Hf", 0.5163, 0.393, 0.6398], ["Hf", 0.0557, 0.0075, 0.0322], ["Ga", 0.5871, 0.0204, 0.2759], ["O", 0.4144, 0.5016, 0.2159], ["N", 0.9464, 0.1117, 0.9269], ["O", 0.1061, 0.8068, 0.679], ["Ga", 0.2606, 0.551, 0.6638], ["O", 0.8443, 0.7422, 0.2492], ["Ga", 0.8115, 0.1785, 0.9779], ["N", 0.6498, 0.104, 0.9396], ["O", 0.8713, 0.0869, 0.3552], ["Ga", 0.4701, 0.624, 0.1192], ["O", 0.1425, 0.1829, 0.0874], ["O", 0.8046, 0.3423, 0.0076], ["O", 0.4488, 0.6496, 0.4661], ["Ga", 0.6002, 0.6202, 0.8419], ["Ga", 0.6453, 0.9267, 0.9518], ["Ga", 0.5986, 0.1724, 0.0819], ["Ga", 0.5061, 0.698, 0.6187], ["O", 0.6896, 0.0492, 0.5533], ["O", 0.5592, 0.7681, 0.7766], ["O", 0.0979, 0.5167, 0.6831], ["O", 0.5087, 0.2825, 0.7817], ["Ga", 0.0683, 0.743, 0.8271], ["O", 0.8763, 0.5335, 0.1014], ["O", 0.0171, 0.5511, 0.3307], ["Ga", 0.9537, 0.637, 0.2039], ["Ga", 0.0998, 0.1627, 0.2453], ["O", 0.9133, 0.4357, 0.514], ["O", 0.3792, 0.1288, 0.8946], ["O", 0.4964, 0.8484, 0.5447], ["O", 0.6962, 0.9181, 0.228], ["Ga", 0.8528, 0.8032, 0.9494], ["Ga", 0.2283, 0.7924, 0.1749], ["O", 0.9155, 0.1806, 0.5904], ["O", 0.2334, 0.9377, 0.0801], ["O", 0.0886, 0.6997, 0.1262], ["O", 0.208, 0.5768, 0.5044], ["O", 0.6373, 0.5777, 0.1433], ["Ga", 0.8472, 0.0406, 0.5085], ["O", 0.0321, 0.0163, 0.2124], ["Ga", 0.8507, 0.3266, 0.6243], ["O", 0.5291, 0.0115, 0.7084], ["Ga", 0.039, 0.5528, 0.5119], ["N", 0.6893, 0.3377, 0.5548], ["O", 0.0556, 0.9922, 0.5023], ["Hf", 0.3745, 0.7497, 0.8769], ["O", 0.3008, 0.6827, 0.2863], ["O", 0.3556, 0.6795, 0.7065], ["O", 0.3404, 0.3524, 0.0089], ["Hf", 0.423, 0.8029, 0.3694], ["O", 0.0918, 0.0517, 0.7383], ["Ga", 0.7936, 0.7146, 0.4706], ["O", 0.1793, 0.2865, 0.8491], ["N", 0.229, 0.1261, 0.346], ["Ga", 0.4311, 0.3567, 0.1523], ["O", 0.9518, 0.6888, 0.5292], ["Ga", 0.528, 0.1249, 0.8217], ["O", 0.7667, 0.1453, 0.1379], ["O", 0.8776, 0.9409, 0.647], ["O", 0.584, 0.3327, 0.1022], ["O", 0.4827, 0.8849, 0.9664], ["O", 0.7009, 0.7822, 0.0228], ["Ga", 0.9271, 0.002, 0.8034], ["Ga", 0.2067, 0.9427, 0.7139], ["Ga", 0.4518, 0.0095, 0.5526], ["Ga", 0.7602, 0.4462, 0.4306], ["O", 0.0691, 0.4613, 0.9378], ["Ga", 0.0737, 0.1368, 0.6035], ["O", 0.8587, 0.872, 0.4332], ["N", 0.4745, 0.0708, 0.1393], ["Hf", 0.3329, 0.5378, 0.3765], ["O", 0.4795, 0.6138, 0.9484], ["O", 0.7166, 0.593, 0.4], ["O", 0.3185, 0.6974, 0.0639], ["Hf", 0.6753, 0.8991, 0.6786], ["Ga", 0.6842, 0.7354, 0.1808], ["O", 0.9138, 0.8931, 0.08], ["O", 0.2128, 0.3917, 0.363], ["Ga", 0.17, 0.3282, 0.0166], ["O", 0.6999, 0.7511, 0.5938], ["O", 0.4201, 0.4146, 0.4893]]}, "run_times": ["r²SCAN and HSE06 on the channel's crystal in our DFT code (8 atoms): 26 s on 16 vCPUs (Intel Xeon).", "melt, quench and vibrations of the glass with PET-MAD, 6 runs (116 atoms): 2,248 to 2,426 s each on 4 vCPUs (AMD EPYC).", "r²SCAN relaxation of the glass in our DFT code, 6 runs (116 atoms): 146 to 1,427 s each on 16 vCPUs (AMD EPYC, Intel Xeon).", "levels of the glass in our DFT code, once with HSE06 and twice with dielectric-dependent PBE0, 6 runs (116 atoms): 472 to 779 s each on 16 vCPUs (AMD EPYC, Intel Xeon).", "melt and quench of the insulator on the channel with PET-MAD, 10 runs (242 atoms): 514 to 1,281 s each on 16 vCPUs (AMD EPYC, Intel Xeon).", "r²SCAN relaxation of the stack in our DFT code, 10 runs (242 atoms): 130 to 338 s each on 16 vCPUs (AMD EPYC, Intel Xeon)."]}